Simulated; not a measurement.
{"formula": "La4O2Se3", "space_group": "C2/m", "property": "relaxed structure and formation energy", "method": {"name": "r²SCAN", "program": "dft", "known_error": "On compounds other than oxides and halides in our tests, it missed measured formation enthalpies by 0.06 eV per atom and volumes by 1.6% on average. Its competing phases and elements may have used any of our builds. Put on one zero, their energies agreed within 0.13 meV per atom in nine of ten, but about one magnetic run in fifty ended in another state."}, "notes": ["A learned potential took the relaxation's first steps, and DFT finished it. No distortion of lower symmetry was looked for, except any that an order of spins or orbitals brings, so the crystal may be unstable against one.", "The hull is built from a list of measured and predicted phases of these elements, in the same method. Most of those were relaxed by a learned potential and then loosely by DFT, which in a few left the potential's cell as it was.", "The states at the Fermi level are averaged over about 0.1 eV.", "A label such as La1 counts that element's sites, in the structure's order.", "The formation energy is relative to double hcp La, O₂ molecules and trigonal Se.", "Our list of phases has no other structure of this formula, so none was compared."], "structure": {"cell": {"a": 13.44, "b": 4.111, "c": 9.272, "beta": 122.49}, "sites": [["La", "4i", 0.107, 0, 0.3967], ["La", "4i", 0.3152, 0, 0.8914], ["O", "4i", 0.3101, 0, 0.6294], ["Se", "2a", 0, 0, 0], ["Se", "4i", 0.3855, 0, 0.2806]], "relaxed_in": "r²SCAN", "before_relaxation": {"source": "a calculated one from the Alexandria database", "space_group": "C2/m", "cell": {"a": 13.461, "b": 4.112, "c": 9.33, "beta": 122.75}, "sites": [["La", "4i", 0.1066, 0, 0.3944], ["La", "4i", 0.3144, 0, 0.8902], ["O", "4i", 0.3093, 0, 0.6297], ["Se", "2a", 0, 0, 0], ["Se", "4i", 0.3869, 0, 0.2797]]}}, "values": {"formation_energy_eV_per_atom": -2.804, "energy_above_hull_meV_per_atom": 85, "cohesive_energy_eV_per_atom": 6.03, "band_gap_eV": 0.0, "states_at_fermi_level_per_eV_per_atom": 0.36, "unenhanced_sommerfeld_coefficient_mJ_per_K2_per_mol_of_atoms": 0.85, "density_g_per_cm3": 6.34, "volume_Å3_per_atom": 24.0, "magnetic_order": "none", "dimensions_of_bonding": 3, "is_polar": false, "nearest_neighbours_Å": {"La–O": 2.39, "La–Se": 2.95}, "neighbours": {"La1": "3 O (1 at 2.40 and 2 at 2.41 Å) and 5 Se (1 at 3.15, 2 at 3.29 and 2 at 3.59 Å) [LaO₃Se₅ square antiprism]", "La2": "1 O at 2.39 Å, 5 Se (2 at 2.95, 2 at 3.07 and 1 at 3.20 Å) and 5 La (1 at 3.88, 2 at 3.89 and 2 at 3.93 Å) [LaOSe₅ octahedron, angles 84 to 103°]", "O": "4 La (1 at 2.39, 1 at 2.40 and 2 at 2.41 Å)", "Se1": "6 La (4 at 2.95 and 2 at 3.15 Å)", "Se2": "7 La at 3.07 to 3.59 Å"}, "shortest_distances_of_other_pairs_Å": {"La–La": 3.84}, "lowest_mixture_of_other_formulas": [{"formula": "La2O2Se", "space_group": "P-3m1", "share_of_atoms": 0.556, "formation_energy_eV_per_atom": -3.395, "structure_is_from": "the Materials Project"}, {"formula": "LaSe", "space_group": "Fm-3m", "share_of_atoms": 0.444, "formation_energy_eV_per_atom": -2.256, "structure_is_from": "the Materials Project"}], "energy_above_that_mixture_meV_per_atom": 85}, "notes_on_the_results": {"notes": ["Through its 3 O and 5 Se, La1 shares faces with 4 La, edges with 9 La, and corners with 7 La. Through its 1 O and 5 Se, La2 shares a face with 1 La, edges with 10 La, and corners with 8 La (La–Se–La 116 to 180°).", "No lower state came from starting with parallel or opposed spins."]}, "run_times": {"relaxation_and_ground_state": ["The learned potential PET-MAD, first guess at the structure, which DFT may not use (9 atoms): 14 s on 4 vCPUs (AMD EPYC).", "r²SCAN single point, 7 runs (9 atoms): from 15 s (144 k-points, light settings) to 65 s (144 k-points, spin-polarised, light settings) on 4 vCPUs (Intel Xeon), summing to 4.0 min.", "r²SCAN single point, 5 runs: from 11 s to 28 s (both of those: 18 atoms, 72 k-points, spin-polarised, light settings) on 16 vCPUs, summing to 80 s.", "r²SCAN relaxation (9 atoms, 200 k-points, 6 steps): 25 s on 16 vCPUs (Intel Xeon).", "r²SCAN single point with band energies (9 atoms, 200 k-points, bands at 283 k-points): 16 s on 16 vCPUs (Intel Xeon).", "Together these used 49 vCPU-minutes."]}}